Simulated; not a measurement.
{"formula": "Mg2Pd9Sn", "space_group": "I4mm", "property": "Bader charges", "method": {"name": "r²SCAN, with Bader's analysis of the density", "program": "our DFT code", "known_error": "In our tests on over 100 crystals, our DFT code's and VASP's mean charges of an element differed by 0.01 e in the median, and by about 0.3 e at most, in perchlorates, where our DFT code's match a calculation with all the electrons."}, "notes": ["Sites are numbered by element in the order of the structure's list, and are given only where an element's atoms differ by 0.05 e or more.", "A Bader charge is not an oxidation state: in a salt it's usually smaller, and in an alloy it also counts how the atoms share the space.", "Our own script averages the atoms' charges, and gives any maximum of the density on a bond between two like atoms of a non-metal or metalloid to those atoms.", "Electrons between the atoms, as in an electride, count as an atom's unless the density has a maximum there.", "The values leave out spin–orbit coupling."], "values": {"mean_charges_e": {"Mg": 1.62, "Pd": -0.46, "Sn": 0.89}, "charges_of_unlike_sites_e": {"Pd1": -0.27, "Pd2": -0.5, "Pd3": -0.5, "Pd4": -0.57, "Pd5": -0.42, "Pd6": -0.43}, "mean_basin_volumes_Å3": {"Mg": 5.4, "Pd": 17.8, "Sn": 15.2}}, "structure": {"cell": {"a": 4.009, "c": 23.134}, "sites": [["Mg", "2a", 0, 0, 0], ["Mg", "2a", 0, 0, 0.1633], ["Pd", "2a", 0, 0, 0.3302], ["Pd", "2a", 0, 0, 0.4987], ["Pd", "2a", 0, 0, 0.6648], ["Pd", "4b", 0, 0.5, 0.0818], ["Pd", "4b", 0, 0.5, 0.2471], ["Pd", "4b", 0, 0.5, 0.4156], ["Sn", "2a", 0, 0, 0.8325]], "relaxed_in": "r²SCAN", "starting_structure": "a calculated one, made by putting other elements into a structure from the Materials Project or the Crystallography Open Database and relaxing it with the learned potential PET-OMat"}, "ground_state": {"method": "r²SCAN", "program": "our DFT code", "energy_above_hull_meV_per_atom": 8, "magnetic_order": "none"}, "run_times": {"this_property": ["Our DFT code, r²SCAN single point with Bader charges (12 atoms, 576 k-points): 46 s on 4 vCPUs (AMD EPYC)."]}}